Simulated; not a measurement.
{"formula": "PdPt3B2", "space_group": "Pm", "property": "plasma frequency and Fermi velocity", "method": {"name": "r²SCAN", "program": "The DFT code and BoltzTraP2 26.3.1", "known_error": "In our tests on 28 metals, its plasma frequencies missed the measured ones by 13% in the median and were mostly too high, most of all in the magnets Fe and FeSn, at 1.7 and 2.6 times the measured."}, "notes": ["BoltzTraP2 interpolated the bands from 711 irreducible k-points. The sums over the Fermi surface are at 300 K, without spin–orbit coupling. The plasma frequency is Drude's, unscreened. All electrons are taken to have one mean free path λ, which isn't calculated. Correlations that make electrons heavier are left out."], "structure": {"cell": {"a": 4.36, "b": 3.249, "c": 5.515, "beta": 91.01}, "sites": [["Pd", "1a", 0, 0, 0], ["Pt", "1a", 0.4915, 0, 0.675], ["Pt", "1b", 0.4995, 0.5, 0.174], ["Pt", "1b", 0.9928, 0.5, 0.5009], ["B", "1a", 0.7412, 0, 0.3405], ["B", "1b", 0.2626, 0.5, 0.8346]], "relaxed_in": "r²SCAN", "starting_structure": "a calculated one from the Open Quantum Materials Database"}, "values": {"plasma_frequency_eV": 5.6, "rms_fermi_velocity_1e5_m_per_s": 8.58, "resistivity_times_mean_free_path_1e-16_ohm_m2": 13.6, "lowest_plasma_frequency_eV": 4.58, "highest_plasma_frequency_eV": 6.51, "resistivity_times_mean_free_path_along_best_axis_1e-16_ohm_m2": 9.94, "resistivity_times_mean_free_path_along_worst_axis_1e-16_ohm_m2": 20.1}, "ground_state": {"method": "r²SCAN", "program": "dft", "energy_above_hull_meV_per_atom": 0, "magnetic_order": "none"}, "notes_on_the_results": {"notes": ["The plasma frequency is 6.51 eV at 2° from the normal to the ab plane, 5.55 at 2° from a and 4.58 along b, with a root mean square of 5.60. On their own k-mesh, these sums have 0.21 states per eV and atom at the Fermi level.", "The resistivity times λ is 9.94 × 10⁻¹⁶ Ω m² along c, 14.2 along a and 20.1 along b, with a harmonic mean of 13.6."]}, "run_times": {"this_property": ["r²SCAN single point with band energies (6 atoms, 540 k-points, bands at 256 k-points): 27 s on 4 vCPUs (AMD EPYC).", "r²SCAN single point with band energies, 2 runs (6 atoms, 540 k-points): 12 s (bands at 320 k-points) and 14 s (bands at 711 k-points) on 16 vCPUs (AMD EPYC).", "BoltzTraP2, band interpolation and Boltzmann transport, 2 runs (6 atoms, 2 bands): 8 s (256 irreducible k-points) and 9 s (711 irreducible k-points) on 4 vCPUs (Intel Xeon).", "Together these used 9.9 vCPU-minutes."]}}